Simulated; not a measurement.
{"subject": "Diffusion of one Ag adatom at a B step (with a triangular microfacet) of Hf(0001)", "series": ["Adatoms at a B step (with a triangular microfacet) of Hf(0001), in which the adatom changes", "Ag adatoms at a B step (with a triangular microfacet) of metals' close-packed faces, in which the substrate's metal changes"], "substrate": "The cell has Hf₁₀₈ and one adatom, in 9.48 × 22.45 Å at 90°, and is 26.1 Å high. It was cut from the hcp crystal (a = 3.160 Å in PBEsol, and r²SCAN+rVV10's c/a of 1.577), with close-packed rows along x, and its lowest 54 atoms are held. The slab is the vicinal (1 0 -1 8) face, whose straight steps have no kinks and lie only four or five rows apart. The clean slab was relaxed in each semilocal method, also from one random shake, which found nothing lower by over 0.02 eV. No other reconstruction was tried, whatever the real face does.", "method": {"PBEsol": "Plane-wave PAW in the DFT code, with a cutoff of 420 eV (the middle of a smooth one), 4 × 2 k-points shifted off Γ, Gaussian smearing of 0.15 eV extrapolated to zero, and a dipole correction. Sites and saddles were run without spin, unless a test of each found a lower magnetic state. Each site and saddle is converged to 0.03 eV/Å on DFT's own forces, and each saddle's DFT curvature along its path is negative or nearly zero, unless a doubt says otherwise. Forces had an SCF tolerance of 1e-6 eV an atom, which is looser than the default. Each energy had the default, and the program's search for lower electronic states. In a magnetic slab that search keeps the order of the slab's moments.", "r²SCAN+rVV10": "Converged in the same way at its own lattice constant (+0.8%), with a cutoff of 450 eV. Its points began at PBEsol's, and it had no search of its own for other sites or paths.", "RPBE": "Converged in the same way at its own lattice constant (+2.3%), with a cutoff of 420 eV. Its points began at PBEsol's, and it had no search of its own for other sites or paths.", "search": "The learned potential PET-MAD-S v1.6.0 and then PET-OMAD-S v1.0.0, corrected to this case's 38 PBEsol points, proposed the structures. From 23 unlike places it found 8 sites and traced 7 paths between sites, and 3 exchanges with one surface atom, of which DFT followed the lowest if it came within about 0.6 eV of the hops. Every energy here is DFT's, but which sites a saddle joins, and the stability of each point in other directions, rest on that corrected potential.", "left_out": "The energies have no zero-point or thermal part, and no spin–orbit coupling. The cell is neutral, and the surface has no defects but those named."}, "known_errors": ["Against 5 measured barriers along steps, r²SCAN+rVV10's median error is 35% (0.27 eV), and against 10 measured Ehrlich–Schwoebel barriers it is 0.15 eV (120% of their mean size), with 0.68 eV the worst. PBEsol's are 39% and 136%, and RPBE's 30% and 98%. Always guessing the median measured value would err by 18% and 0.05 eV (44%), so both miss our marks. It was noticed afterwards that one measured descent probably counts from a trap at the step's brink. Counted so, r²SCAN+rVV10's median error falls to 0.10 eV (85%), which still misses. Real steps have kinks, at which descent can be easier. On flat faces, mostly of metals, r²SCAN+rVV10's barriers have a median error of 26% against 87 measurements, which misses our mark of 20%.", "Against 26 measured adsorption energies of metal atoms, nearly all on metals, r²SCAN+rVV10's median error is 26% (0.53 eV; always guessing the measured median gives 15%), and it binds too strongly in 21. That misses our mark of 10%.", "A harder search from other starts, begun on another potential, was made for 7 random cases of this sort (1 slower one had not ended, and may do worse). It changed none of 27 barriers by over 0.03 eV, and 1 more had a value in only one of the searches. Rearranged structures are only met by chance, and it met one over 0.1 eV below the usual search's lowest in none of those cases.", "In 4 random cases at steps, one more layer with a finer k-mesh and more vacuum changed barriers by a mean of 0.02 eV (4% of their mean size) and at most 0.05 eV, and adsorption energies by a mean of 0.01 eV (1% or less of their mean size) and at most 0.01 eV. It changed one case's Ehrlich–Schwoebel barriers by more, from +0.09 to -0.06 eV by a hop, and from -0.07 to -0.16 by exchange. Wider terraces weren't tried. "], "meanings": "An adsorption energy is from the clean slab and the free atom, and is negative where the atom binds. The terrace's hop runs along the step, between the first and second rows behind the edge's own. A barrier for descending counts from the lowest site at the brink, or from the terrace's if the brink has none. An Ehrlich–Schwoebel barrier is the descent's saddle less that of the terrace's hop. In an exchange the adatom takes the place of an atom of the edge, and pushes it out to the step's foot. Exchange on the terrace and along the foot isn't covered, though on some (100) faces it is the terrace's easier move.", "doubts": ["Some of these results are doubtful; see the notes after them."], "energies_eV": {"barrier for hopping on the terrace": {"PBEsol": 0.103, "r²SCAN+rVV10": 0.128, "RPBE": 0.096}, "barrier for hopping along the step's foot": {"PBEsol": 0.291, "r²SCAN+rVV10": 0.363, "RPBE": 0.315}, "barrier for descending by a hop": {"PBEsol": 0.702, "r²SCAN+rVV10": 0.727, "RPBE": 0.572}, "Ehrlich–Schwoebel barrier, by a hop": {"PBEsol": 0.674, "r²SCAN+rVV10": 0.645, "RPBE": 0.533}, "barrier for descending by exchange": {"PBEsol": 0.675, "r²SCAN+rVV10": 0.806, "RPBE": 0.909}, "Ehrlich–Schwoebel barrier, by exchange": {"PBEsol": 0.648, "r²SCAN+rVV10": 0.724, "RPBE": 0.87}, "energy at the step's foot, from the terrace": {"PBEsol": -0.302, "r²SCAN+rVV10": -0.335, "RPBE": -0.158}, "adsorption energy at the step's foot": {"PBEsol": -3.626, "r²SCAN+rVV10": -3.678, "RPBE": -2.753}}, "agreement_between_methods": ["The barrier for hopping along the step's foot spans 0.072 eV among these 3 methods, or 22% of their mean size.", "The adsorption energy at the step's foot spans 0.925 eV among these 3 methods, or 28% of their mean size.", "Of descent by a hop and descent by exchange, descent by a hop is lower in r²SCAN+rVV10 and RPBE, while descent by exchange is lower in PBEsol.", "They agree on the sign of each energy that more than one of them gives."], "rates_per_second": {"about": "At 25, 100, 250 and 400 °C, for crossing one copy of that saddle from the site that its barrier counts from, by transition-state theory with no tunnelling or recrossing. Every method takes PBEsol's prefactors, which treat the adatom alone, on a held slab, as a quantum harmonic oscillator. The prefactors haven't been checked against measurements, and an error of 0.1 eV in a barrier changes a rate 49-fold at 25 °C and 5.6-fold at 400 °C.", "hopping on the terrace": {"prefactor": "1.3e12, 1.3e12, 1.3e12, 1.3e12 (from vibrations of 1.8, 1.9 and 3.6 THz at the site, and 2.4 and 3.6 THz across the saddle)", "note": "The barrier is under 3 kT from 100 °C in RPBE, and from 250 °C in PBEsol and r²SCAN+rVV10. The motion is then no longer by separate hops, and the rate is only a scale.", "PBEsol": "2.4e10, 5.5e10, 1.4e11, 2.3e11", "r²SCAN+rVV10": "9.2e9, 2.5e10, 7.9e10, 1.5e11", "RPBE": "3.2e10, 6.8e10, 1.6e11, 2.6e11", "fastest_over_slowest": "3.5, 2.7, 2, 1.7"}, "hopping along the step's foot": {"prefactor": "1.1e12, 1.1e12, 1.1e12, 1.1e12 (from vibrations of 1.8, 2.2 and 3.3 THz at the site, and 3.1 and 3.8 THz across the saddle)", "PBEsol": "1.3e7, 1.3e8, 1.7e9, 7.1e9", "r²SCAN+rVV10": "7.8e5, 1.3e7, 3.4e8, 2.1e9", "RPBE": "5.1e6, 6.0e7, 9.9e8, 4.7e9", "fastest_over_slowest": "16, 9.4, 4.9, 3.5"}, "descending by a hop": {"prefactor": "1.5e12, 1.5e12, 1.5e12, 1.5e12 (from vibrations of 1.7, 1.8 and 3.7 THz at the site, and 2.2 and 3.5 THz across the saddle)", "PBEsol": "2.0e0, 4.8e2, 2.5e5, 8.0e6", "r²SCAN+rVV10": "7.5e-1, 2.2e2, 1.4e5, 5.2e6", "RPBE": "3.1e2, 2.7e4, 4.5e6, 7.6e7", "fastest_over_slowest": "4.2e2, 1.2e2, 31, 14"}, "descending by exchange": {"prefactor": "1.3e12, 1.3e12, 1.3e12, 1.3e12 (assumed to be that for hopping on the terrace, so these rates may be tenfold off or more)", "PBEsol": "5.2e0, 1.0e3, 4.2e5, 1.2e7", "r²SCAN+rVV10": "3.2e-2, 1.8e1, 2.3e4, 1.2e6", "RPBE": "5.8e-4, 7.1e-1, 2.4e3, 2.1e5", "fastest_over_slowest": "9.0e3, 1.4e3, 1.8e2, 56"}}, "sites_and_saddles_in_PBEsol": {"terrace site": {"nearest_neighbours_A": "1 Hf at 2.81, 2 Hf at 2.82", "distance_beyond_the_edge's_row_A": -3.58, "height_over_the_edge's_row_A": 2.18, "most_displaced_atom_of_the_slab": "Hf, by 0.04 Å", "adatom's_Hirshfeld_moment_muB": 0.0, "change_in_the_work_function_eV": -0.06, "atoms_around_the_adatom_A": "Ag 0.00 0.00 0.00; Hf 0.00 -1.39 -2.44; Hf 1.60 1.42 -1.84; Hf -1.61 1.42 -1.84; Hf 0.00 3.98 -1.32; Hf 3.15 -1.37 -2.40; Hf -3.15 -1.37 -2.40"}, "saddle on the terrace": {"energy_over_the_terrace_site_eV": 0.103, "nearest_neighbours_A": "2 Hf at 2.74", "distance_beyond_the_edge's_row_A": -4.03, "height_over_the_edge's_row_A": 2.19, "most_displaced_atom_of_the_slab": "Hf, by 0.12 Å", "adatom's_Hirshfeld_moment_muB": 0.0, "change_in_the_work_function_eV": -0.05, "adatom's_rough_share_of_the_motion_along_the_path": 0.97, "atoms_around_the_adatom_A": "Ag 0.00 0.00 0.00; Hf 0.77 1.92 -1.79; Hf -0.89 -0.96 -2.40; Hf 2.22 -0.89 -2.26; Hf -2.40 1.81 -1.69; Hf 0.71 0.49 -4.45"}, "site at the brink": {"energy_over_the_terrace_site_eV": 0.076, "nearest_neighbours_A": "1 Hf at 2.81, 2 Hf at 2.82", "distance_beyond_the_edge's_row_A": -1.75, "height_over_the_edge's_row_A": 2.22, "most_displaced_atom_of_the_slab": "Hf, by 0.04 Å", "adatom's_Hirshfeld_moment_muB": 0.0, "change_in_the_work_function_eV": -0.03, "atoms_around_the_adatom_A": "Ag 0.00 0.00 0.00; Hf -1.60 -0.38 -2.29; Hf 1.60 -0.38 -2.28; Hf 0.00 2.21 -1.75; Hf -3.16 2.20 -1.75; Hf 0.00 -3.13 -2.85; Hf 3.17 2.20 -1.75"}, "saddle of the descent by a hop": {"energy_over_the_terrace_site_eV": 0.778, "nearest_neighbours_A": "2 Hf at 2.78", "distance_beyond_the_edge's_row_A": 1.38, "height_over_the_edge's_row_A": 1.85, "most_displaced_atom_of_the_slab": "Hf, by 0.04 Å", "adatom's_Hirshfeld_moment_muB": 0.0, "change_in_the_work_function_eV": 0.07, "adatom's_rough_share_of_the_motion_along_the_path": 0.99, "atoms_around_the_adatom_A": "Ag 0.00 0.00 0.00; Hf -1.56 -0.93 -2.10; Hf 1.56 -0.93 -2.10; Hf 0.00 0.45 -4.24; Hf 0.00 -3.54 -2.62; Hf -1.58 3.10 -3.56; Hf 1.58 3.10 -3.56"}, "saddle of the descent by exchange": {"energy_over_the_terrace_site_eV": 0.751, "nearest_neighbours_A": "1 Hf at 2.69, 2 Hf at 2.85", "distance_beyond_the_edge's_row_A": -0.84, "height_over_the_edge's_row_A": 1.33, "most_displaced_atom_of_the_slab": "Hf, by 1.40 Å, with its neighbours 1 Ag at 2.69, 1 Hf at 2.84, 1 Hf at 2.85, 1 Hf at 3.16, 2 Hf at 3.20 Å", "adatom's_Hirshfeld_moment_muB": 0.0, "change_in_the_work_function_eV": 0.04, "adatom's_rough_share_of_the_motion_along_the_path": 0.43, "atoms_around_the_adatom_A": "Ag 0.00 0.00 0.00; Hf 0.00 2.51 -0.97; Hf -1.67 -1.65 -1.61; Hf 1.67 -1.65 -1.61; Hf -2.86 1.09 -1.13; Hf 2.87 1.09 -1.13; Hf 0.00 -0.05 -3.46"}, "site at the step's foot": {"energy_over_the_terrace_site_eV": -0.302, "nearest_neighbours_A": "1 Hf at 2.81, 1 Hf at 2.92, 1 Hf at 2.93, 1 Hf at 3.03, 1 Hf at 3.05", "distance_beyond_the_edge's_row_A": 2.58, "height_over_the_edge's_row_A": -0.12, "most_displaced_atom_of_the_slab": "Hf, by 0.05 Å", "adatom's_Hirshfeld_moment_muB": 0.0, "change_in_the_work_function_eV": 0.04, "atoms_around_the_adatom_A": "Ag 0.00 0.00 0.00; Hf -0.02 -1.17 -2.55; Hf 1.57 1.52 -1.93; Hf -1.60 1.52 -1.93; Hf 1.56 -2.57 -0.41; Hf -1.60 -2.56 -0.41"}, "saddle along the step's foot": {"energy_over_the_terrace_site_eV": -0.011, "nearest_neighbours_A": "1 Hf at 2.68, 1 Hf at 2.72, 2 Hf at 3.01", "distance_beyond_the_edge's_row_A": 2.47, "height_over_the_edge's_row_A": -0.21, "most_displaced_atom_of_the_slab": "Hf, by 0.29 Å", "adatom's_Hirshfeld_moment_muB": 0.0, "change_in_the_work_function_eV": 0.03, "adatom's_rough_share_of_the_motion_along_the_path": 0.95, "atoms_around_the_adatom_A": "Ag 0.00 0.00 0.00; Hf 0.00 1.79 -1.99; Hf 0.00 -2.71 -0.22; Hf -1.57 -1.06 -2.33; Hf 1.57 -1.06 -2.33; Hf -3.14 1.57 -1.75; Hf 3.15 1.57 -1.75; Hf -3.15 -2.51 -0.29; Hf 3.15 -2.51 -0.29"}}, "clean_surface": {"work_function_eV": {"PBEsol": 4.03, "r²SCAN+rVV10": 4.02, "RPBE": 3.82}, "largest_Hirshfeld_moment_of_an_atom_muB": {"PBEsol": 0.0, "r²SCAN+rVV10": 0.84, "RPBE": 0.0}}, "free_atom": {"moment_muB": {"PBEsol": 1.0, "r²SCAN+rVV10": 1.0, "RPBE": 1.0}}, "notes_on_the_results": {"doubts": ["For the saddle of the descent by a hop, the program warned in RPBE that it couldn't rule out a lower magnetic state.", "The clean slab is magnetic in r²SCAN+rVV10 (up to 0.84 μB on an atom), but not in PBEsol and RPBE. That magnetism may be an error of the functional, which its values then carry."]}, "run_times": ["r²SCAN+rVV10 relaxation of a bulk metal in the DFT code (2 atoms): 16 s on 8 vCPUs (AMD EPYC).", "r²SCAN+rVV10 relaxation of a clean slab (108 atoms): 656 s on one H100.", "PBEsol relaxation of a bulk metal in the DFT code (2 atoms): 10 s on 8 vCPUs (AMD EPYC).", "PBEsol relaxation of a clean slab, 2 runs (108 atoms): 37 to 56 s each on one H100.", "search for sites and paths on the learned potential PET-MAD-S v1.6.0 (109 atoms): 317 s on 8 vCPUs (Intel Xeon).", "PBEsol single points that steer the search in the DFT code, 6 runs (109 atoms): 15 to 41 s each on one H100.", "search for sites and paths on the learned potential PET-OMAD-S v1.0.0, corrected to the DFT points so far, 4 runs (109 atoms): 285 to 510 s each on 8 vCPUs (AMD EPYC, Intel Xeon).", "PBEsol points that settle a minimum, and its search for lower states, in the DFT code, 4 runs (109 atoms): 74 to 84 s each on one H100.", "PBEsol points that settle a saddle, and its search for lower states, in the DFT code, 4 runs (109 atoms): 78 to 103 s each on one H100.", "PBEsol single point of a clean slab, with the search for lower states, in the DFT code (108 atoms): 53 s on one H100.", "PBEsol states of a free atom in the DFT code (1 atoms): 9 s on 8 vCPUs (AMD EPYC).", "PBEsol single points for the adatom's vibrations in the DFT code, 6 runs (109 atoms): 46 to 57 s each on one H100.", "r²SCAN+rVV10 single point of a clean slab, with the search for lower states, in the DFT code (108 atoms): 179 s on one H100.", "r²SCAN+rVV10 states of a free atom in the DFT code (1 atoms): 28 s on 8 vCPUs (AMD EPYC).", "r²SCAN+rVV10 points that settle a minimum, and its search for lower states, in the DFT code, 3 runs (109 atoms): 195 to 228 s each on one H100.", "r²SCAN+rVV10 points that settle a saddle, and its search for lower states, in the DFT code, 4 runs (109 atoms): 224 to 396 s each on one H100.", "RPBE relaxation of a bulk metal in the DFT code (2 atoms): 22 s on 8 vCPUs (AMD EPYC).", "RPBE relaxation of a clean slab, 2 runs (108 atoms): 85 to 247 s each on one H100.", "RPBE single point of a clean slab, with the search for lower states, in the DFT code (108 atoms): 235 s on one H100.", "RPBE states of a free atom in the DFT code (1 atoms): 10 s on 8 vCPUs (AMD EPYC).", "RPBE points that settle a minimum, and its search for lower states, in the DFT code, 3 runs (109 atoms): 207 to 273 s each on one H100.", "RPBE points that settle a saddle, and its search for lower states, in the DFT code, 4 runs (109 atoms): 192 to 293 s each on one H100."]}